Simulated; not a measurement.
{"formula": "Tl4Ce3MnS8", "space_group": "R-3m", "property": "band gap", "method": {"name": "HSE06, without phonons or spin–orbit coupling", "program": "dft", "known_error": "In our tests HSE06 left no gap in two magnets that are measured to have one of about 1 eV or more."}, "notes": ["The calculation keeps the crystal's symmetry, so it could miss a gap that needs orbitals or charges to order, or atoms to pair.", "The remaining notes are on the crystal's structure and ground state.", "r²SCAN leaves the 4f electron of trivalent Ce at the Fermi level, which can make an insulator a metal. A partly filled 4f shell has several states in r²SCAN, and a calculation can end in one that is up to 0.1 eV per atom above the lowest.", "Without a U, r²SCAN+rVV10 can turn an insulating sulfide or selenide with moments into a metal, as r²SCAN did GaV₄S₈ in our tests, though most such metals had no gap in HSE06 either.", "r²SCAN+rVV10 can give a metal moments that are too large, or that the real one lacks, and can choose the wrong order."], "caution": "The crystal's structure or ground state is in some doubt; see the notes after the results.", "values": {"band_gap_eV": 0.0}, "structure": {"cell": {"a": 8.095, "c": 22.261}, "sites": [["Tl", "3a", 0, 0, 0], ["Tl", "9e", 0.5, 0, 0], ["Ce", "9d", 0.5, 0, 0.5], ["Mn", "3b", 0, 0, 0.5], ["S", "6c", 0, 0, 0.2361], ["S", "18h", 0.1611, 0.8389, 0.5662]], "relaxed_in": "r²SCAN+rVV10", "starting_structure": "a calculated one from the Alexandria database"}, "ground_state": {"method": "r²SCAN+rVV10", "program": "dft", "energy_above_hull_meV_per_atom": 33, "band_gap_eV": 0.0, "band_gap_with_spin_orbit_eV": 0.0, "magnetic_order": "antiferromagnetic", "kind_of_order_is_decided_in_this_method": false}, "notes_on_the_results": {"notes": ["The bands touch, cross or nearly do, so any gap is under 0.05 eV.", "The band edges aren't followed once the gap has closed, so how far the bands overlap or have crossed is unknown.", "The remaining notes are on the crystal's structure and ground state.", "The magnetic order is undecided, since the lowest states are too close to rank with confidence.", "The ground state's Fermi level lies about 0.1 eV above a gap of about 0.5 eV, with 4 electrons between them for every 32 atoms, and less than 0.1 eV below a gap of about 0.7 eV, with 2 holes between them for every 32 atoms."]}, "run_times": {"this_property": ["HSE06 single point with band energies, with its SCF unconverged, 2 runs (32 atoms, 15 k-points, bands at 5 k-points, spin-polarised): 4.6 to 7.1 min each on 32 vCPUs (Intel Xeon).", "PBEsol+U single point, 2 runs (32 atoms, 3 k-points, spin-polarised): 54 s to 3.1 min each on 4 vCPUs (Intel Xeon).", "PBEsol+U search for the lowest filling of the orbitals (32 atoms, 3 k-points, spin-polarised, light settings): 4.5 min on 4 vCPUs (Intel Xeon).", "HSE06 single point with band energies (32 atoms, 15 k-points, bands at 5 k-points, spin-polarised): 4.0 h on 32 vCPUs (Intel Xeon).", "Together these used 134 vCPU-hours."]}}